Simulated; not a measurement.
{"formula": "Ta3Ru2", "space_group": "P4/mmm", "property": "optical response and colour of a metal", "method": {"name": "r²SCAN", "program": "dft", "known_error": "In our tests on 21 metals, its reflectance near 633 nm missed the measured one by 4 percentage points in the median, but by 19 to 28 in copper, TiN and AuAl₂, and in an earlier test by 38 in VN."}, "notes": ["The spectrum is that of independent particles, without local fields or spin–orbit coupling. The free electrons' damping isn't calculated, but taken as 0.1 eV. The transitions between bands are smeared by 0.1 eV, and their lifetimes, which would smooth peaks and dips, are left out.", "A reflectance is a flat surface's at normal incidence, and the colour is that of its mirror reflection in daylight. They and ε are means over polarisations. The film is free-standing and has that mean ε, and the sunlight is AM1.5G. The sphere is far smaller than the wavelength, and a value for a range is a mean over photon energy. The dip is the lowest clear local minimum from 390 to 750 nm, and its place is only rough.", "These are the figures of the magnetic order that is given, and can change much with that order. The plasma energy and colour can be far off if the moments are false.", "The lowest plasmon is taken as the first energy at which ε₁ rises through zero with an ε₂ under 2, or under 5 if that zero is sharp. The strongest peak of energy loss can lie far higher. Over 8 eV ε₁ often grazes zero, so the plasmon can be many eV wide, and another zero could have counted. Its energy hasn't been tested against measurement.", "The remaining notes are on the crystal's structure and ground state.", "The magnetic orders were compared without spin–orbit coupling, which is strong on Ru, and can change which is lowest."], "caution": "The crystal's structure or ground state is in some doubt; see the notes after the results.", "structure": {"cell": {"a": 3.198, "c": 15.823}, "sites": [["Ta", "1a", 0, 0, 0], ["Ta", "1d", 0.5, 0.5, 0.5], ["Ta", "2g", 0, 0, 0.1955], ["Ta", "2g", 0, 0, 0.3957], ["Ru", "2h", 0.5, 0.5, 0.0981], ["Ru", "2h", 0.5, 0.5, 0.2916]], "relaxed_in": "r²SCAN", "starting_structure": "a calculated one from the Materials Project"}, "values": {"unscreened_plasma_energy_of_free_electrons_eV": 4.17, "least_unscreened_plasma_energy_over_polarisations_eV": 2.75, "polarisation_of_plasmon_and_onset": "across c", "lowest_plasmon_eV": 16.36, "interband_onset_eV": null, "reflectance_percent": {"450 nm": 53, "550 nm": 51, "633 nm": 52, "650 nm": 53}, "permittivity_at_633_nm": {"ε1": 2.5, "ε2": 20}, "dip_in_reflectance": {"wavelength_nm": 600, "reflectance_percent": 50}, "interband_ε2": {"0.5 eV": 83, "0.75 eV": 60, "1 eV": 41, "1.25 eV": 35, "1.5 eV": 32, "2 eV": 20, "3 eV": 23, "5 eV": 14}, "colour_CIELAB": {"L*": 77, "a*": 1, "b*": -2, "C*": 2}, "sunlight_absorbed_by_an_opaque_piece_percent": 40, "daylight_through_a_10_nm_film_percent": 20, "width_of_hyperbolic_range_eV": 0.0, "absorption_of_a_small_sphere_in_water_um2_per_um3": {"400 to 700 nm": 10, "700 to 1350 nm": 4.5}, "mean_interband_ε2_from_800_to_2500_nm": 47}, "ground_state": {"method": "r²SCAN", "program": "dft", "energy_above_hull_meV_per_atom": 62, "magnetic_order": "ferromagnetic", "kind_of_order_is_decided_in_this_method": false}, "notes_on_the_results": {"notes": ["The DFT code found the electrons' ground state again for the spectrum, with its own PAW datasets, at the structure that an earlier build had relaxed. The spectrum's ε₁ includes, at each photon energy, the part from the empty bands above those that are summed, and from the atoms' cores where their datasets allow that.", "The free electrons' plasma energy is 4.17 eV (4.7 across c and 2.8 along c). The plasmon is given for light polarised across c, where the crystal conducts best. That polarisation's ε₁ first rises through zero at 1.72 eV, but with an ε₂ of 21 that is too damped to count as a plasmon. The lowest zero that is sharp, or has little loss, is the plasmon at 16.36 eV.", "For light polarised across c, the ε₂ of the transitions between bands is already over 1 at 0.3 eV, the lowest energy that is looked at, so no onset is given. A clear window, in which it stays under 1 just above the plasmon, is looked for only where the plasmon lies under 5 eV.", "At 633 nm, by axis, ε is 4.9 + 19i across c and −2.3 + 23i along c. Depending on the polarisation, it reflects 49% across c and 58% along c, a contrast of 9 points.", "The absorption of a small sphere of it in water has no strong, clear peak between 0.5 and 5 eV, but rises to 38 μm² per μm³ by 5 eV. The sphere's plasmon needs ε₁ near −3.5 and a small ε₂.", "From 3.43 eV to 3.91 eV, ε₁ is negative for one polarisation and positive for another, and that is the widest of several such stretches. But to count as hyperbolic it has to be larger in size than ε₂ in both, and no such range is 0.05 eV wide. Within that stretch it comes nearest at 3.56 eV, where ε is −0.51 + 21i across c and 0.32 + 19i along c.", "The remaining notes are on the crystal's structure and ground state.", "Learned potentials relaxed some other structures of this formula and put them higher, and DFT didn't calculate them, so one may still be lower.", "The magnetic order is undecided, since the lowest states are too close to rank with confidence. DFT often gives a metal weak moments that the real one lacks, so this one's may not be real."]}, "run_times": {"this_property": ["r²SCAN single point with independent-particle optics (10 atoms, 512 k-points, 103 empty bands, k·p interpolation between 128 of the k-points, spin-polarised): 92 s on 16 vCPUs (Intel Xeon)."]}}